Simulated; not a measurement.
{"formula": "Mo2CoIr5", "space_group": "Amm2", "property": "orbital make-up of the electronic states", "method": {"name": "r²SCAN, with Löwdin's projections of the states", "program": "our DFT code", "known_error": "In our tests on 61 crystals, our DFT code and VASP agreed within 0.05 eV on a centre and 1 point on a share nine times in ten, but another choice of orbitals often changes a share by 10 to 60% of itself, and typically moves a centre by 0.1 eV, or by 0.3 for an early metal's d and 0.7 for a metal's p."}, "notes": ["Our DFT code projects the states on free atoms' orbitals, made orthogonal by Löwdin's method, and our own script averages over energy, so counts and shares are approximate.", "A shell's centre is the mean energy of the middle 80% of its filled states, over all its element's atoms, and its marks are the means around their 10% and 90% points. Its count includes its share of the bonds, so a formally empty shell has one too.", "Energies are from the Fermi level, and states are counted down to −12 eV, or −17 for Mo 4d. A shell may have gaps between its marks, so its centre is a mean and needn't be a level. Weight in a distant band can pull a mark far out, and the centre too.", "Densities of states are of both spins, and are converged to about 5%, except beside narrow peaks and in dips. Those at the Fermi level are averaged over about 0.1 eV, so beside a steep edge they take in its tail.", "The rest of the states lies in shells that aren't named, such as most elements' outer s, or in no orbital, as between the atoms. Most metals' empty p shells aren't projected on, so their neighbours' counts and shares take in part of that weight.", "These states are calculated without spin–orbit coupling, which would split Ir 5d.", "The remaining notes are on the crystal's structure and ground state.", "r²SCAN puts the magnetic metals Cr, Fe and Co too low in energy beside many of their compounds, so one that has been made can seem unstable, most of all where that element is among its competing phases.", "r²SCAN can give a metal moments that are too large, or that the real one lacks, and can choose the wrong order."], "structure": {"cell": {"a": 4.353, "b": 5.462, "c": 9.451}, "sites": [["Mo", "2a", 0, 0, 0], ["Mo", "2b", 0.5, 0, 0.3374], ["Co", "2a", 0, 0, 0.5005], ["Ir", "2b", 0.5, 0, 0.831], ["Ir", "4d", 0, 0.2484, 0.752], ["Ir", "4e", 0.5, 0.2462, 0.5794]], "relaxed_in": "r²SCAN", "starting_structure": "a calculated one from the Open Quantum Materials Database"}, "values": {"filled_shells": {"Mo 4d": {"electrons_per_atom": 5.2, "centre_eV": -3.7, "lower_mark_eV": -6.8, "upper_mark_eV": -1.1}, "Co 3d": {"electrons_per_atom": 7.7, "centre_eV": -2.73, "lower_mark_eV": -5.1, "upper_mark_eV": -1.0}, "Ir 5d": {"electrons_per_atom": 7.8, "centre_eV": -4.03, "lower_mark_eV": -6.7, "upper_mark_eV": -1.4}}, "states_at_the_fermi_level_per_eV_per_atom": 0.64, "mean_states_per_eV_per_atom_in_ranges_from_the_fermi_level": {"−1.5 to 0 eV": 0.69, "−0.3 to 0 eV": 0.47, "0 to 0.3 eV": 0.71, "0 to 1.5 eV": 1.03}, "shares_at_the_fermi_level_percent": {"Ir 5d": 50, "Mo 4d": 30, "Co 3d": 13, "the rest": 8}, "states_at_the_fermi_level_per_eV_per_atom_of_its_element": {"Mo 4d": 0.76, "Co 3d": 0.67, "Ir 5d": 0.51}}, "ground_state": {"method": "r²SCAN", "program": "our DFT code", "energy_above_hull_meV_per_atom": 21, "magnetic_order": "antiferromagnetic"}, "notes_on_the_results": {"notes": ["Within 1.5 eV of the Fermi level the density of states, per eV and atom and averaged over about 0.1 eV, is highest (1.40) at +0.95 eV. Within 1.5 eV of the Fermi level it is lowest (0.43) at −0.45 eV."]}, "run_times": {"this_property": ["Our DFT code, r²SCAN single point with density of states (16 atoms, 224 k-points, 1,260-point k-mesh for the density of states, spin-polarised): 2.4 min on 16 vCPUs (AMD EPYC)."]}}